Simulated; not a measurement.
{"formula": "AgFeF4", "space_group": "Pmna", "property": "magnetocrystalline anisotropy and orbital moments", "method": {"name": "r²SCAN with spin–orbit coupling, in the projected form, by second variation, without the spins' canting", "program": "dft", "known_error": "On insulators with first-row d³ or high-spin d⁵ ions in our tests, it missed the measured anisotropy by up to 0.35 meV per magnetic atom. On eight of those in the DFT code, second variation missed by up to 0.13 meV, which was half of that crystal's measured value, and gave the wrong sign for one with a tiny anisotropy. r²SCAN has no unique form for spins that can tilt. On 60 random magnets with small cells, in the DFT code but with older PAW data and coarser k-meshes, the spin–orbit part in its multicollinear form, which we trust less, differed from the projected form's by a median of 21%, and had the other sign for 6."}, "notes": ["These values belong to the calculated collinear order, which may well not be the real one, and another order would have others.", "In the calculated order, spins are opposed in all of the Fe–Fe pairs at 3.73 Å and in none at 5.17 Å. The real crystal's pattern can be another.", "The anisotropy is for 0 K, and includes the dipolar energy. We haven't tested the orbital moments against measurements.", "An element's sites are numbered as they come in the structure.", "The remaining notes are on the crystal's structure and ground state.", "In our tests on five chlorides and bromides, the gap in r²SCAN with a U was up to 1.5 eV too narrow. We have tested no fluoride, whose gap may be several eV too narrow.", "r²SCAN+U can choose the wrong magnetic order, or give one to a crystal that really has none."], "values": {"anisotropy_constant_MJ_per_m3": 0.16, "anisotropy_energy_meV_per_magnetic_atom": 0.082, "easy_axis": "b", "hard_axis": "a", "direction_is_clear_of_the_known_error": false, "orbital_moments_μB": {"spins along b": {"Fe": 0.012}, "spins along c": {"Fe": 0.012}}}, "structure": {"cell": {"a": 5.394, "b": 5.821, "c": 5.167}, "sites": [["Ag", "2a", 0, 0, 0], ["Fe", "2c", 0.5, 0.5, 0], ["F", "4g", 0.25, 0.3941, 0.25], ["F", "4h", 0, 0.2029, 0.6435]], "relaxed_in": "r²SCAN+U (U = 2.5 eV on Fe)", "starting_structure": "a calculated one from the Open Quantum Materials Database"}, "ground_state": {"method": "r²SCAN+U", "program": "dft", "energy_above_hull_meV_per_atom": 28, "magnetic_order": "antiferromagnetic"}, "notes_on_the_results": {"notes": ["Spin–orbit coupling is added to the collinear state by second variation. In r²SCAN the spin moments within atomic spheres are Fe ±3.94, F2 ±0.12 μB. This calculation leaves out the U, so its moments and gap differ from the ground state's. Without spin–orbit coupling, and on a rough k-mesh, the gap is about 1.4 eV.", "The easiest direction comes out as b. Spins along c cost 0.082 meV per magnetic atom more, and along a, the hardest, 0.198. The barrier between the first two is K = 0.163 MJ/m³, to within about 0.001 from the k-points and their smearing. In our tests on insulators semilocal functionals have missed by as much as this K, so which direction is easiest is in some doubt.", "In meV per magnetic atom, the energy along c less that along b is made of +0.026 from spin–orbit coupling in second variation and +0.056 from the dipolar fields between the atoms (without a sample's shape). Half the change in each element's spin–orbit energy is Ag +0.040, Fe +0.018, F −0.031. That splits what two elements cause together equally between them, and would add up to the first part if second order were exact.", "Orbital moments are means over a site's atoms, projected on orthogonalised (Löwdin) atomic orbitals, in second variation, and positive where parallel to the atom's spin.", "The dipolar part is summed over the spin density of the run without spin–orbit coupling. It leaves out each atom's field on itself, taking an atom to be all the points that lie nearest to it. With touching spheres as the atoms, it would be +0.050 meV per magnetic atom, in place of +0.056.", "In its projected form, r²SCAN sees the spin density only along the direction that is being tested, so a tilt of the spins away from that direction has no exchange field. Symmetry lets the spins cant when they lie along some of these directions. The projected form leaves out the energy of that canting, which can exceed the whole anisotropy, and reverse its sign. Second variation in the multicollinear form, which includes canting but can also give an ion a false anisotropy, above all one of spin ½, would make the whole energy along c less that along b +0.116 meV per magnetic atom, in place of +0.082.", "The finest k-mesh has 432 points, with a smearing of 0.05 eV. The directions are compared by their free energies at that smearing. The PAW data and the cutoff, of 627 eV, are the defaults of the DFT code."]}, "run_times": {"this_property": ["r²SCAN single point (12 atoms, 54 k-points, spin-polarised): 20 s on 4 vCPUs (Intel Xeon).", "NumPy and SciPy, dipolar sum over the spin density: 11 s on 4 vCPUs (Intel Xeon).", "r²SCAN single point with force-theorem magnetic anisotropy, continued from the converged state, 2 runs (12 atoms, 54 k-points, 432-point k-mesh for the non-self-consistent bands, spin-polarised): 2.7 to 3.6 min each on 4 vCPUs (Intel Xeon).", "Together these used 27 vCPU-minutes."]}}